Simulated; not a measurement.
{"formula": "BaP2O6", "space_group": "P2_12_12_1", "property": "Seebeck coefficient against doping and temperature", "of": {"carriers": "holes"}, "method": {"name": "Boltzmann equation at a constant relaxation time, on HSE06's bands with spin–orbit coupling, as our own script fitted them to its levels and r²SCAN's", "program": "The DFT code and BoltzTraP2 26.3.1", "known_error": "In our only tests with gaps over 1 eV in r²SCAN, on three oxides and TiCoSb, whose gaps reach 2.2 eV, it fell short of all 14 measured coefficients, typically by a third. Our checks add no k-points between the lines that a note describes, so a value can occasionally be off by several times what they show, above all where many bands cross near an edge, as in a supercell."}, "notes": ["Each mass is that of one parabolic band with as many holes and the same conductivity or Seebeck coefficient.", "While one sign of carrier conducts, the coefficient depends on how the relaxation time changes with energy, and not on its length. The second set of values has scattering in proportion to the density of states, which in doped crystals missed measurements by more, nearly always falling short, and sometimes had the wrong sign.", "Doping only moves the Fermi level in the static crystal's bands, which is crude at 10²¹ per cm³. Phonon drag and polarons are left out, and whether the crystal can be so doped or so heated isn't calculated.", "The remaining notes are on the crystal's structure and ground state.", "The gap in r²SCAN is typically 20 to 30% too narrow, by our tests."], "caution": "Some of these results are doubtful; see the notes after them.", "structure": {"cell": {"a": 4.511, "b": 8.35, "c": 13.434}, "sites": [["Ba", "4a", 0.0107, 0.0554, 0.124], ["P", "4a", 0.0368, 0.3234, 0.6536], ["P", "4a", 0.0412, 0.9711, 0.3952], ["O", "4a", -0.0003, 0.868, 0.7402], ["O", "4a", 0.0249, 0.882, 0.2994], ["O", "4a", 0.0309, 0.66, 0.8829], ["O", "4a", 0.0384, 0.3814, 0.0127], ["O", "4a", 0.1319, 0.6391, 0.1155], ["O", "4a", 0.1342, 0.9558, 0.9154]], "relaxed_in": "r²SCAN", "starting_structure": "a measured one from the Crystallography Open Database"}, "values": {"net_doping_per_cm3": [1e+18, 1e+19, 1e+20, 1e+21], "seebeck_coefficient_microvolt_per_K": {"300 K": [740, 542, 345, 160], "600 K": [794, 596, 397, 197], "900 K": [814, 616, 417, 216]}, "seebeck_coefficient_with_scattering_by_density_of_states_microvolt_per_K": {"300 K": [689, 491, 297, 138], "600 K": [786, 587, 390, 199], "900 K": [816, 618, 419, 221]}, "seebeck_coefficient_by_axis_microvolt_per_K": {"a": {"300 K": [695, 497, 299, 101], "600 K": [746, 548, 349, 148], "900 K": [778, 580, 382, 182]}, "b": {"300 K": [756, 558, 361, 174], "600 K": [803, 605, 406, 204], "900 K": [819, 620, 422, 220]}, "c": {"300 K": [674, 476, 278, 83], "600 K": [731, 532, 334, 133], "900 K": [771, 572, 374, 177]}}, "conductivity_over_relaxation_time_1e18_per_ohm_m_s": {"300 K": [0.0044, 0.044, 0.44, 4.0], "600 K": [0.0034, 0.034, 0.34, 3.2], "900 K": [0.0028, 0.028, 0.28, 2.6]}, "conductivity_over_relaxation_time_by_axis_1e18_per_ohm_m_s": {"a": {"300 K": [0.001, 0.01, 0.098, 0.73], "600 K": [0.00053, 0.0052, 0.051, 0.42], "900 K": [0.00035, 0.0035, 0.035, 0.3]}, "b": {"300 K": [0.01, 0.1, 1.0, 10], "600 K": [0.0089, 0.089, 0.88, 8.5], "900 K": [0.0075, 0.075, 0.75, 7.1]}, "c": {"300 K": [0.0019, 0.019, 0.18, 1.2], "600 K": [0.00085, 0.0085, 0.082, 0.64], "900 K": [0.00053, 0.0053, 0.052, 0.44]}}, "fermi_level_below_the_valence_band_top_eV": {"300 K": [-0.16, -0.1, -0.04, 0.03], "600 K": [-0.38, -0.26, -0.14, -0.01], "900 K": [-0.6, -0.43, -0.25, -0.06]}, "conductivity_mass_in_electron_masses": {"300 K": [6.4, 6.4, 6.4, 7.1], "600 K": [8.2, 8.3, 8.3, 8.8], "900 K": [10, 10, 10, 11]}, "seebeck_mass_in_electron_masses": {"300 K": [6.8, 6.8, 6.8, 6.7], "600 K": [5.1, 5.1, 5.1, 4.7], "900 K": [4.0, 4.0, 4.0, 3.7]}, "highest_power_factor_over_relaxation_time_1e10_W_per_m_K2_s": {"300 K": 10, "600 K": 12, "900 K": 12}, "doping_at_that_power_factor_per_cm3": {"300 K": 9e+20, "600 K": 1e+21, "900 K": 1e+21}, "seebeck_coefficient_at_that_power_factor_microvolt_per_K": {"300 K": 166, "600 K": 197, "900 K": 216}, "gap_of_these_bands_eV": 7.39}, "ground_state": {"method": "r²SCAN", "program": "dft", "energy_above_hull_meV_per_atom": 0, "magnetic_order": "none"}, "notes_on_the_results": {"notes": ["The holes are so heavy that they may hop rather than move in bands, which the calculation assumes.", "The bands are r²SCAN's, corrected by a fit to HSE06's own levels at 35 k-points. Near the edges the fit misses a point that is left out of it by about 1 meV, on average.", "The bands have a gap of 7.39 eV, against a gap of 6.24 eV in r²SCAN with spin–orbit coupling.", "The sums count the calculated bands' states within 1.2 eV of the band edges, with BoltzTraP2's limit on the Fermi function's argument (fd._FD_XMAX) set to 60. For the second set, our script finds the mean squared velocity at each energy in bins of 0.005 meV, on up to eight randomly shifted k-meshes.", "BoltzTraP2 interpolated the bands from 360 k-points that symmetry leaves distinct, and misses further points near the edges by about 1 meV. The crystal's lattice planes lie up to 13.4 Å apart, so each k-point near a band edge was put on a line of 16 across the zone, at right angles to those planes. As a check, the sums were repeated with lines of half as many, and with a Fourier series that is smoother from one line to the next, each time with other random shifts. That changes the given tables of Seebeck coefficients and conductivities by 5% or less, with a coefficient's size taken as at least 86 μV/K and at most 500.", "The values without an axis are for grains of all orientations side by side. It can conduct under 5% as well along a as it does at best, so the coefficient there is of little use.", "The highest power factor is sought among the dopings of 10¹⁷ to 10²¹ per cm³ that give the coefficient the carriers' own sign, and leave the Fermi level within 0.5 eV of the gap. At 600 and 900 K it is still rising at one of those limits."]}, "run_times": {"this_property": ["r²SCAN+SOC single point with band energies, 4 runs (36 atoms, 24 k-points): from 33 s (bands at 5 k-points) to 1.9 min (bands at 58 k-points) on 16 vCPUs (AMD EPYC), summing to 5.2 min.", "Gaussian-process model of a hybrid's correction to the bands, 3 runs: 1 to 2 s each on 4 vCPUs (AMD EPYC), summing to 4 s.", "HSE06+SOC single point with band energies, 4 runs (36 atoms, 8 k-points, light settings): from 3.1 min (bands at 6 k-points) to 3.9 min (bands at 9 k-points) on 32 vCPUs (AMD EPYC), summing to 14 min.", "r²SCAN+SOC single point with band energies, 4 runs (36 atoms, 24 k-points): from 5.3 min to 7.1 min (both of those: bands at 68 k-points) on 16 vCPUs (Intel Xeon), summing to 26 min.", "BoltzTraP2, band interpolation and Boltzmann transport, 3 runs (36 atoms, 40 bands): from 29 s (194 irreducible k-points) to 41 s (360 irreducible k-points) on 4 vCPUs (Intel Xeon), summing to 1.7 min.", "Together these used 16 vCPU-hours."]}}